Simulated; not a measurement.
{"formula": "Sr2Au3Sn4Ge", "space_group": "P-4m2", "property": "Mössbauer parameters", "of": {"nucleus": "119Sn"}, "method": {"name": "r²SCAN", "program": "dft", "known_error": "In our tests its isomer shifts missed 27 measured ones by 0.12 mm/s on average, and its splittings were typically a quarter off, and too large for tin(II)."}, "notes": ["The parameters are for atoms at rest. Velocities are for the γ ray of 23.87 keV. The splitting has the sign of eQVzz, for the excited level's tabulated quadrupole moment Q of −132 mb (Stone, IAEA, INDC(NDS)-0833, 2021). A site's number counts its element's sites in the structure's order.", "The isomer shift is against CaSnO₃ or SnO₂, from the density at the nucleus by a straight line that is fitted to the measured shifts of 27 sites. How well it ranks similar crystals hasn't been tested.", "Spin–orbit coupling is left out, which can move the gradients at and beside Au and Sn. In our tests it moved some heavy elements' by next to nothing, and Bi's in Bi₂Se₃ by over half.", "The remaining notes are on the crystal's structure and ground state.", "r²SCAN puts grey tin, the reference for Sn, about 0.1 eV per atom too far below white tin, the metal (against the real difference in Mehl et al., arXiv:2010.07168). So a metal's formation energy can be about 0.1 eV too high for each Sn atom, as our fit to measured intermetallics also finds, with a wide scatter. That changes its energy above the hull only where elemental Sn is a competing phase."], "structure": {"cell": {"a": 4.727, "c": 11.361}, "sites": [["Sr", "2g", 0, 0.5, 0.2436], ["Au", "1a", 0, 0, 0], ["Au", "2g", 0, 0.5, 0.6359], ["Sn", "1c", 0.5, 0.5, 0.5], ["Sn", "1d", 0, 0, 0.5], ["Sn", "2g", 0, 0.5, 0.8707], ["Ge", "1b", 0.5, 0.5, 0]], "relaxed_in": "r²SCAN", "starting_structure": "a calculated one from the Alexandria database"}, "values": {"sites": {"Sn1": {"isomer_shift_mm_per_s": 2.18, "quadrupole_splitting_mm_per_s": 1.12, "Vzz_1e21_V_per_m2": -13.5, "asymmetry": 0, "Vzz_axis": "along c"}, "Sn2": {"isomer_shift_mm_per_s": 2.21, "quadrupole_splitting_mm_per_s": 1.15, "Vzz_1e21_V_per_m2": -13.9, "asymmetry": 0, "Vzz_axis": "along c"}, "Sn3": {"isomer_shift_mm_per_s": 1.91, "quadrupole_splitting_mm_per_s": -0.96, "Vzz_1e21_V_per_m2": 11.5, "asymmetry": 0.19, "Vzz_axis": "at right angles to c"}}, "mean_isomer_shift_mm_per_s": 2.05}, "ground_state": {"method": "r²SCAN", "program": "dft", "energy_above_hull_meV_per_atom": 32, "magnetic_order": "none"}, "notes_on_the_results": {"notes": ["By Löwdin's projections, Sn1's valence shell holds 1.53 s and 2.82 p electrons, of which the p orbital along the axis of Vzz holds 1.11 electrons, and the two across it 0.86 each on average; Sn2's valence shell holds 1.54 s and 2.79 p electrons, of which the p orbital along the axis of Vzz holds 1.09 electrons, and the two across it 0.85 each on average; Sn3's valence shell holds 1.39 s and 2.89 p electrons, of which the p orbital along the axis of Vzz holds 0.81 electrons, and the two across it 1.04 each on average. These counts move charge from anions to cations, so they compare only between sites with like neighbours, and to about 0.03 electron. In our tests such counts followed large changes of a gradient, but not always those of about 10%. In a few test crystals an s electron was worth about +3.6 mm/s of shift, and a p electron −0.4."]}, "run_times": {"this_property": ["r²SCAN single point with electric field gradients, 2 runs (10 atoms): 21 s (726 k-points) and 30 s (1,440 k-points) on 16 vCPUs (AMD EPYC).", "r²SCAN single point (10 atoms, 384 k-points): 41 s on 4 vCPUs (AMD EPYC).", "Together these used 16 vCPU-minutes."]}}